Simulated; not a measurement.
{"formula": "CaO", "space_group": "Fm-3m", "property": "relaxed structure and ground state", "method": {"name": "AM05", "program": "VASP 6.6.1", "in_general": "The crystal is relaxed with density functional theory in VASP, a plane-wave PAW code, using AM05, a GGA functional, with spin. DFT starts from a learned potential's guess (PET-MAD or PET-OMat) where that lies near the starting structure, and from the starting structure too where the guess goes far. A few collinear magnetic orders are tried wherever a moment survives, and the relaxation keeps the starting symmetry unless such an order lowers it. All this is at 0 K, for perfectly ordered crystals, without zero-point energy, spin–orbit coupling, a Hubbard U or long-range dispersion forces. VASP gives the energies, forces and stresses, and our own optimiser moves the atoms and the cell, with the stress corrected for the finite cutoff."}, "structure": {"cell": {"a": 4.778}, "sites": [["Ca", "4a", 0, 0, 0], ["O", "4b", 0.5, 0.5, 0.5]], "relaxed_in": "AM05", "starting_structure": "a measured one from the Crystallography Open Database", "before_relaxation": {"space_group": "Fm-3m", "cell": {"a": 4.811}, "sites": [["Ca", "4a", 0, 0, 0], ["O", "4b", 0.5, 0.5, 0.5]]}}, "values": {"volume_Å3_per_atom": 13.63, "density_g_per_cm3": 3.42, "band_gap_eV": 3.59, "least_direct_gap_eV": 3.96, "magnetic_order": "none"}, "measured": ["Measured at 300 K: a = 4.811 Å (Fiquet et al., Physics and Chemistry of Minerals, 1999; COD 9006712). The relaxed volume is 2.0% smaller."], "notes_on_the_results": {"notes": ["Relaxed CaO: space group Fm-3m, 2 atoms in the primitive cell, 13.63 Å³ per atom, 3.42 g/cm³", "Neighbours: Ca has 6 O at 2.39 Å [CaO₆ octahedron]. O has 6 Ca at 2.39 Å. The shortest Ca–Ca distance is 3.38 Å.", "Elemental O couldn't be calculated in AM05, so there is no formation energy.", "Magnetism: no moments survive from a start with parallel spins.", "Band gap (AM05): 3.59 eV, indirect, from Γ to X. The least direct gap is 3.96 eV, at X."]}, "run_times": {"this_calculation": ["VASP, AM05 single point, 2 runs (2 atoms): 10 s (6×6×6 k-mesh, spin-polarised, light settings) and 10 s (9×9×9 k-mesh) on 16 vCPUs (AMD EPYC).", "The learned potential PET-OMat, finite-difference Hessian to precondition DFT's relaxation (2 atoms): 9 s on 4 vCPUs (AMD EPYC).", "VASP, AM05 relaxation (2 atoms, 6×6×6 k-mesh, 3 steps): 14 s on 16 vCPUs (AMD EPYC).", "VASP, AM05 single point with band energies (2 atoms, 7×7×7 k-mesh, bands at 78 k-points): 15 s on 16 vCPUs (AMD EPYC).", "Together these used 14 vCPU-minutes."]}}